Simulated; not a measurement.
{"formula": "CoRh3", "space_group": "Pm-3m", "property": "magnetic ground state among collinear orders", "method": {"name": "r²SCAN", "program": "dft", "known_error": "On metals of V to Ni other than oxides and halides in our tests, it told rightly whether a magnet has a net moment or is an antiferromagnet in 82 of 96, made strong magnets' net moments 14% too large on average, and gave moments to 13 of 22 that have no magnetic order. Its competing phases and elements may have used any of our builds. Put on one zero, their energies agreed within 0.13 meV per atom in nine of ten, but about one magnetic run in fifty ended in another state."}, "notes": ["The moments are spins alone, and a site's is that within a sphere whose radius is about 0.4 of its atom's shortest bond.", "Moments that are too large can reverse the polarisation's sign, as they do in iron.", "r²SCAN puts the magnetic metals Cr, Fe and Co too low in energy beside many of their compounds, so one that has been made can seem unstable, most of all where that element is among its competing phases.", "In our tests r²SCAN made most magnetic metals' net moments too large, a few by over half. A weak moment can be several times too large, and even a large one may not be real."], "caution": "Some of these results are doubtful; see the notes after them.", "structure": {"cell": {"a": 3.759}, "sites": [["Co", "1a", 0, 0, 0], ["Rh", "3c", 0, 0.5, 0.5]], "relaxed_in": "r²SCAN", "starting_structure": "a calculated one from the Open Quantum Materials Database"}, "values": {"magnetic_order": "ferromagnetic", "kind_of_order_is_decided_in_this_method": true, "net_moment_μB_per_formula_unit": 3.76, "magnetisation_T": 0.83, "site_moments_μB": {"Co": 2.3, "Rh": 0.54}, "spin_polarisation_at_fermi_level_percent": -40, "list_of_orders": [{"order": "parallel spins", "energy_meV_per_magnetic_atom": 0}, {"order": "spins opposed in 1/6 of the Co–Co pairs at 3.76 Å", "energy_meV_per_magnetic_atom": 54}, {"order": "spins opposed in 2/3 of the Co–Co pairs at 3.76 Å", "energy_meV_per_magnetic_atom": 77}, {"order": "spins opposed in 1/3 of the Co–Co pairs at 3.76 Å", "energy_meV_per_magnetic_atom": 111}, {"order": "spins opposed in all of the Co–Co pairs at 3.76 Å", "energy_meV_per_magnetic_atom": 197}]}, "ground_state": {"method": "r²SCAN", "program": "dft", "energy_above_hull_meV_per_atom": 35}, "notes_on_the_results": {"notes": ["By their coarse meshes of k-points, the list's energies can be several meV off.", "The polarisation is averaged over about 0.1 eV, and is negative since it favours the minority spin.", "Another structure of this formula, one built by analogy with a form of FeRh₃, in space group P6_3/mmc, lies 19 meV per atom below the crystal.", "This is the lowest state found from seven collinear starts. The list's distances and energies, per Co, are from rougher runs with fewer k-points, on the structure relaxed from parallel spins. With the two compared states relaxed and with the full k-points, the best other state of short period (spins opposed in 2/3 of the pairs at 3.76 Å) lies 81 meV per Co higher. An order that turns over less often, as with two layers up and two down, or unevenly, as with one spin in four, lies closer to parallel spins, at +56 meV per Co with the full k-points, but isn't counted as the best other state. The list leaves out the state without moments, which lies at +593."]}}